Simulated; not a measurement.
{"formula": "Y2NiIr", "space_group": "P2_1/m", "property": "electric field gradients and quadrupole couplings", "method": {"name": "r²SCAN", "program": "our DFT code", "known_error": "These runs use's own PAW data, which differ from the ground state's."}, "notes": ["The gradients are for atoms at rest. Vzz is the tensor's principal value of largest size. A coupling is the size of eQVzz/h, for the isotope's tabulated quadrupole moment Q (Stone, IAEA, INDC(NDS)-0833, 2021). A site's number counts its element's sites in the structure's order.", "Spin–orbit coupling is left out, which can move the gradients at and beside Ir. In our tests it moved some heavy elements' by next to nothing, and Bi's in Bi₂Se₃ by over half."], "caution": "Some of these results are doubtful; see the notes after them.", "structure": {"cell": {"a": 5.628, "b": 4.047, "c": 7.805, "beta": 110.33}, "sites": [["Y", "2e", 0.2123, 0.25, 0.4316], ["Y", "2e", 0.215, 0.25, 0.9252], ["Ni", "2e", 0.6466, 0.25, 0.7887], ["Ir", "2e", 0.642, 0.25, 0.284]], "relaxed_in": "r²SCAN", "starting_structure": "a calculated one from the Open Quantum Materials Database"}, "values": {"sites": {"Y1": {"Vzz_1e21_V_per_m2": 1.9, "asymmetry": 0.73}, "Y2": {"Vzz_1e21_V_per_m2": -2.43, "asymmetry": 0.05}, "Ni": {"Vzz_1e21_V_per_m2": -2.53, "asymmetry": 0.98, "isotope": "61Ni", "quadrupole_coupling_size_MHz": 9.91, "highest_NQR_line_MHz": 5.69}, "Ir": {"Vzz_1e21_V_per_m2": 15.1, "asymmetry": 0.47, "Vzz_axis": "along c", "isotope": "191Ir", "quadrupole_coupling_size_MHz": 297, "highest_NQR_line_MHz": 154}}}, "ground_state": {"method": "r²SCAN", "program": "our DFT code", "energy_above_hull_meV_per_atom": 6, "magnetic_order": "none"}, "notes_on_the_results": {"notes": ["By Löwdin's projections in our DFT code, Ir's d orbitals hold 8.24 electrons, and dxy + dx²−y² − (dxz + dyz)/2 − dz² is −0.04, with z along the axis of Vzz. These counts move charge from anions to cations, so they compare only between sites with like neighbours, and to about 0.03 electron. A positive imbalance makes Vzz more positive, but uneven p orbitals, which aren't counted, often outweigh it.", "The gradient at Ir is less sure than the known error says.", "The gradient at Ni is less sure than the known error says. In our repeats of gradients over 0.3 × 10²¹ V/m² that passed our other checks, our DFT code's and VASP's sizes differed by over a quarter at 17 of 48 sites of Ni, against 4% of the sites of most other elements.", "At Y1, Y2 and Ni, a coarser mesh of k-points may change the gradient by up to a quarter, or by 0.04 × 10²¹ V/m² where it is small.", "Where the asymmetry is near 1, Vzz's sign and axis say little.", "The remaining notes are on the crystal's structure and ground state.", "Learned potentials relaxed some other structures of this formula and put them higher, and DFT didn't calculate them, so one may still be lower."]}, "run_times": {"this_property": ["Our DFT code, r²SCAN single point with electric field gradients (8 atoms, 2,376 k-points): 95 s on 16 vCPUs (Intel Xeon).", "Our DFT code, r²SCAN single point with electric field gradients on a coarser k-mesh as a check (8 atoms, 1,080 k-points): 2.2 min on 4 vCPUs (Intel Xeon).", "Our DFT code, r²SCAN single point (8 atoms, 560 k-points): 16 s on 16 vCPUs (AMD EPYC).", "Together these used 38 vCPU-minutes."]}}